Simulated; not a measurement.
{"formula": "Zn2InPN4", "space_group": "Pmn2_1", "property": "core-level shift in X-ray photoemission", "of": {"line": "Zn 2p", "reference": "zinc, in space group 194"}, "method": {"name": "r²SCAN without spin–orbit coupling, with a core electron taken out of one atom in a supercell of 64 atoms, and the valence electrons relaxed (ΔSCF). Our own script subtracts the reference crystal's result", "program": "VASP 6.6.1, with our DFT code and pydefect 0.10.1 for a charged supercell's images", "known_error": "In our tests on 31 lines of mostly covalent crystals with a gap and no oxygen or halogen, it missed the measured shifts by 0.3 eV on average, usually too high, and by about 0.9 in diamond, AlN and ZnS, while in ionic oxides most shifts were about 1 eV too high."}, "notes": ["The hole leaves the supercell charged. The screening part includes a correction of +0.42 eV for its periodic images, with the electrons' permittivity of 5.2 to 5.5 that our DFT code gives in r²SCAN.", "Counted from the valence band's top, as the known error's measurements of such crystals are too, a shift tells as much of that top as of the atom's charge. Counted from the Fermi level, as most spectra are, the line would lie higher by up to that top's real distance from the conduction band. The top is r²SCAN's, whose error differs between kinds of state, so a small shift between two crystals with unlike tops may be the functional's.", "A positive shift is a higher binding energy than the reference's. The initial-state part is from the level's depth in the ground state, and the screening part is positive where the hole is screened less well than in the reference. Satellites, vibrations and surfaces are left out.", "The level's depth is from the crystal's own cell, and the screening part from two runs of the supercell with the same settings, with the hole and without. There the hole's atom is a species of its own, and the others may have softer PAW files.", "The reference was calculated at its measured structure.", "The remaining notes are on the crystal's structure and ground state.", "The gap in r²SCAN is typically 20 to 30% too narrow, by our tests."], "structure": {"cell": {"a": 6.389, "b": 5.513, "c": 5.226}, "sites": [["Zn", "4b", 0.2477, 0.1694, 0], ["In", "2a", 0, 0.3476, 0.4986], ["P", "2a", 0, 0.6806, 0.0015], ["N", "2a", 0, 0.3912, 0.9101], ["N", "2a", 0, 0.6958, 0.3169], ["N", "4b", 0.2095, 0.8222, 0.8866]], "relaxed_in": "r²SCAN", "starting_structure": "a calculated one from the Alexandria database"}, "values": {"binding_energy_from_the_valence_band_top_eV": 1020.37, "binding_energy_shift_eV": -1.43, "initial_state_part_eV": -2.88, "screening_part_eV": 1.45, "counted_from": "the valence band's top", "reference_counted_from": "the Fermi level"}, "ground_state": {"method": "r²SCAN", "program": "our DFT code", "energy_above_hull_meV_per_atom": 0, "magnetic_order": "none"}, "run_times": {"this_property": ["Our DFT code, r²SCAN DFPT permittivity and Born charges with their ground state (16 atoms, 96 k-points, further k-points of its own for the field's response): 20 s on 16 vCPUs (AMD EPYC).", "pydefect, image-charge correction: 2 s on 4 vCPUs (Intel Xeon).", "Its runs, timed or not, include those on its reference."]}}